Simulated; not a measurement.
{"formula": "Ca4(CN2)N2", "space_group": "Pnma", "property": "point defect", "of": {"defect": "Y on Ca's site", "site": ["Ca", "4c", 0.1403, 0.25, 0.7605]}, "method": {"name": "DD-RSH-CAM supercell at one k-point, with the atoms held where r²SCAN left them after a search in PBEsol, and corrected for its size", "program": "VASP 6.6.1, with our DFT code for the band gap and the permittivities, and pydefect 0.10.1 for the correction", "known_error": "Seventeen donors' levels were 0.19 eV from measured ones on average, but the six deeper than 0.1 eV were 0.4 off and the worst 1.7."}, "notes": ["This Y has its usual valence at a charge of +1, so at −1 the last electrons may be trapped on the host's atoms beside it. Only the nearest neighbours are listed, so longer bonds may be left out.", "The remaining notes are on the crystal's structure and ground state.", "The gap in r²SCAN is typically 20 to 30% too narrow, by our tests."], "caution": "Some of these results are doubtful; see the notes after them.", "values": {"host_band_gap_eV": 3.42, "stable_charges": null, "transition_levels": [{"charges": "+1/-1", "above_valence_band_eV": null, "below_conduction_band_eV": null}]}, "structure": {"cell": {"a": 11.414, "b": 3.555, "c": 13.841}, "sites": [["Ca", "4c", 0.1133, 0.25, 0.1718], ["Ca", "4c", 0.1403, 0.25, 0.7605], ["Ca", "4c", 0.3764, 0.25, 0.8845], ["Ca", "4c", 0.3797, 0.25, 0.46], ["C", "4c", 0.3603, 0.25, 0.0873], ["N", "4c", 0.2332, 0.25, 0.3154], ["N", "4c", 0.2672, 0.25, 0.0423], ["N", "4c", 0.4543, 0.25, 0.1318], ["N", "4c", 0.5003, 0.25, 0.6167]], "relaxed_in": "r²SCAN", "starting_structure": "a calculated one from the Materials Project"}, "ground_state": {"method": "r²SCAN", "program": "our DFT code", "energy_above_hull_meV_per_atom": 0, "magnetic_order": "none"}, "notes_on_the_results": {"notes": ["Charges from +1 to −1 were calculated, in a supercell of 108 atoms whose images lie 10.7 Å apart. There, at one mean-value k-point, away from Γ, VASP relaxed 13 defect structures with PBEsol, and then, with r²SCAN, the best at each charge that the defect held. A relaxation stops, often at its first step in the second functional, once it is predicted to gain under 4 meV more in the first or 8 meV in the second, and that gain is counted. One that runs out of steps may have up to 50 meV left. The size correction (after Kumagai and Oba) uses a static permittivity of 14.1 to 16.0 by axis. Of three sites it is on the one that is lowest at a charge of +1, by 0.03 and 0.48 eV in PBEsol. Its other charges were started only there, and on another site its levels may differ. Of the four sites that Ca has, only three were calculated.", "VASP then ran DD-RSH-CAM on two of the defect's structures and on the perfect cell, with the atoms held. Those are the states that were stable in r²SCAN or might become so, and the hybrid hasn't tested any other charge. The valence-band top is the perfect cell's highest level, moved by r²SCAN's step from its k-point to the true top, and the gap of 3.4 eV is DD-RSH-CAM's by our DFT code. DD-RSH-CAM's share of exact exchange falls from 100% at short range to 22% at long range, which is the inverse of the crystal's electronic permittivity, and is half way between at 0.4 Å.", "The study in r²SCAN has these doubts. At a charge of −1, but for the move of the conduction-band bottom to HSE06's, electrons are bound hardly more deeply than in the perfect crystal, if at all, and may lie on the host. So that charge isn't counted. Whether a charge more negative than 0 is stable isn't known, since that turns on an energy that this method can't give. The hybrid ran only on its structures, so a level beside a charge of −1 isn't settled here either.", "As the Fermi level rises through the gap, the defect's charge seems to go from +1 to −1. (+1/−1) isn't settled: at a charge of 0, the search for a trapped electron found only one that has at most a quarter of its orbital on any one atom, and whose depth this method can't give. Such a carrier can still be a small polaron that one atom shares with its neighbours. By r²SCAN or r²SCAN+rVV10, with the self-interaction taken out, most that we examined had over two thirds of their orbital on seven atoms. Whatever that state's energy, the charges +1 and −1 cross 3.02 eV above the valence-band top and 0.40 eV below the conduction-band bottom, so the donor level is at least that deep. The charge of −1 may not be stable at all, since the state at a charge of 0 may lie lower.", "Counting from the valence-band top, the study from r²SCAN's energies, in HSE06's gap of 2.8 eV, has (+1/−1) unsettled at 2.36 eV. Not all of that study's levels are settled.", "At a charge of +1, it has 5 N at 2.18 to 2.70 Å, where Ca had 5 N at 2.33 to 2.74 Å. At a charge of −1, it has 5 N at 2.30 to 2.80 Å and 1 C at 2.50 Å, where Ca had 5 N at 2.33 to 2.74 Å.", "At a charge of −1, DD-RSH-CAM leaves a force of 0.8 eV/Å, net of any in the perfect cell, on an atom, so that state might gain up to some tenths of an eV by relaxing."]}, "run_times": {"this_property": ["Our DFT code, r²SCAN DFPT permittivity and Born charges with their ground state (36 atoms, 28 k-points, further k-points of its own for the field's response): 58 s on 16 vCPUs (AMD EPYC).", "Our DFT code, RPA@r²SCAN dielectric matrix at one q-point with its ground state (36 atoms, 3 k-points, 2,343 empty bands, 100 eV screening cutoff): 4.8 min on 16 vCPUs (Intel Xeon).", "Our DFT code, DD-RSH-CAM single point (36 atoms, 24 k-points): 2.9 min on 32 vCPUs (AMD EPYC).", "Our DFT code, DD-RSH-CAM's screened stand-in single point with band energies (36 atoms, 24 k-points, bands at 1 k-point): 4.5 min on 32 vCPUs (Intel Xeon).", "Our DFT code, r²SCAN single point (36 atoms, 20 k-points): 26 s on 4 vCPUs (Intel Xeon Platinum 8259CL).", "Our DFT code, HSE06 single point with band energies (36 atoms, 24 k-points, bands at 1 k-point): 2.7 min on 32 vCPUs (Intel Xeon).", "Our DFT code, r²SCAN single point with band energies (36 atoms, 48 k-points, bands at 4 k-points): 22 s on 4 vCPUs (AMD EPYC 9R45).", "Our DFT code, r²SCAN DFPT Γ-point phonons, permittivity and Born charges with their ground state (36 atoms, 28 k-points, further k-points of its own for the field's response): 89 s on 16 vCPUs (AMD EPYC).", "pydefect, finite-size charge corrections, 20 runs: 2 to 9 s each on 4 vCPUs, summing to 61 s.", "Its runs, timed or not, include those on the perfect crystal, and the semilocal search for the defect's structures."]}}